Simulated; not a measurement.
{"formula": "Ca3MgFe2(CO3)6", "space_group": "P-1", "property": "band gap and magnetic moments under pressure", "method": {"name": "r²SCAN+U (U = 2.5 eV on Fe), from cells of slightly less and more volume with the shape and atoms relaxed, at 0 K", "program": "dft", "known_error": "In our tests of r²SCAN on nine mostly stiff crystals without moments, the gap's dE/d ln V was on average 1.0 eV from the measured one and its dE/dP 7 meV per GPa, though a soft crystal's error per GPa can be many times that, and those tests say nothing of a magnet's slopes."}, "notes": ["The remaining notes are on the crystal's structure and ground state.", "In our tests on oxides, the gap in r²SCAN with a U missed measured ones by 0.5 eV on average, and was about as often too wide as too narrow.", "r²SCAN+U can choose the wrong magnetic order, or give one to a crystal that really has none.", "With a U, an order of the d orbitals can distort a crystal far more than it really does."], "values": {"gap_slope_with_pressure_meV_per_GPa": -18.8, "gap_slope_with_log_volume_eV": 1.79, "least_direct_gap_slope_with_log_volume_eV": null, "log_moment_slope_with_log_volume": 0.02, "hydrostatic_bulk_modulus_GPa": 95.2}, "structure": {"cell": {"a": 4.811, "b": 4.83, "c": 16.095, "alpha": 90.37, "beta": 90.38, "gamma": 119.43}, "sites": [["Ca", "1a", 0, 0, 0], ["Ca", "2i", 0.3283, 0.6633, 0.3364], ["Mg", "1b", 0, 0, 0.5], ["Fe", "2i", 0.3361, 0.6682, 0.832], ["C", "2i", 0.0057, 0.0015, 0.7542], ["C", "2i", 0.3341, 0.6657, 0.09], ["C", "2i", 0.3366, 0.6687, 0.575], ["O", "2i", 0.0298, 0.7467, 0.7545], ["O", "2i", 0.0571, 0.6423, 0.0884], ["O", "2i", 0.0923, 0.3882, 0.5762], ["O", "2i", 0.2592, 0.275, 0.7527], ["O", "2i", 0.2705, 0.0201, 0.2477], ["O", "2i", 0.2988, 0.9143, 0.5762], ["O", "2i", 0.3603, 0.412, 0.09], ["O", "2i", 0.3804, 0.2955, 0.4242], ["O", "2i", 0.4136, 0.0601, 0.9115]], "relaxed_in": "r²SCAN+U (U = 2.5 eV on Fe)", "starting_structure": "a calculated one from the Materials Project"}, "ground_state": {"method": "r²SCAN+U", "program": "dft", "energy_above_hull_meV_per_atom": 1, "band_gap_eV": 3.35, "magnetic_order": "antiferromagnetic"}, "notes_on_the_results": {"notes": ["With 2% less and more volume (steps of 0.02 in ln V), and the shape and atoms relaxed, in the same magnetic order, the pressure changes by +1.99 and −1.82 GPa, which is a bulk modulus of 95.2 GPa. Each 1% of volume changes a by 0.21%, b by 0.17% and c by 0.61%, and the angles too.", "The r²SCAN+U gap changes by −37 meV when squeezed and by +34 meV when stretched, so dE/d ln V is 1.79 eV and dE/dP is −18.8 meV per GPa.", "The least direct gap is given no slope, since the cell folds the bands of a smaller one.", "The integral of the spin density's size, which is 0.27 μB per atom, changes by −0.05% when squeezed and by +0.05% when stretched, so d ln m/d ln V is 0.02.", "The remaining notes are on the crystal's structure and ground state.", "The crystal's relaxation began in space group P-3 with 30 atoms in the primitive cell, and didn't keep that symmetry."]}, "run_times": {"this_property": ["r²SCAN+U relaxation in a fixed cell, 11 runs (60 atoms, 64 k-points, spin-polarised): from 2.1 min (2 steps) to 9.4 min (6 steps) on 16 vCPUs (AMD EPYC), summing to 57 min.", "r²SCAN+U single point with band energies, 3 runs (60 atoms, 64 k-points, spin-polarised): from 2.0 min (bands at 44 k-points) to 4.8 min (bands at 43 k-points) on 16 vCPUs (AMD EPYC), summing to 8.9 min.", "Together these used 17 vCPU-hours."]}}